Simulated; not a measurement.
{"formula": "Ca2PdSi3", "space_group": "Fmmm", "property": "relaxed structure and formation energy", "method": {"name": "r²SCAN", "program": "dft", "known_error": "On alloys and other crystals with few anions or none in our tests, it missed measured formation enthalpies by 0.05 eV per atom and volumes by 1.5% on average. Its competing phases and elements may have used one too. Put on one zero, their energies agreed within 0.13 meV per atom in nine of ten, but about one magnetic run in fifty ended in another state."}, "notes": ["A learned potential took the relaxation's first steps, and DFT finished it. No distortion of lower symmetry was looked for, except any that an order of spins or orbitals brings, so the crystal may be unstable against one.", "The hull is built from a list of measured and predicted phases of these elements, in the same method. Most of those were relaxed by a learned potential and then loosely by DFT, which in a few left the potential's cell as it was.", "In our tests the cohesive energies of 22 transition metals missed by 0.4 eV per atom on average, and a compound carries its elements' errors in proportion.", "The states at the Fermi level are averaged over about 0.1 eV.", "A label such as Ca1 counts that element's sites, in the structure's order.", "The formation energy is relative to fcc Ca, fcc Pd (ferromagnetic in r²SCAN, unlike the real metal; the moments lower that metal by about 10 meV per Pd atom) and diamond Si."], "structure": {"cell": {"a": 8.188, "b": 8.584, "c": 14.185}, "sites": [["Ca", "8f", 0.25, 0.25, 0.25], ["Ca", "8h", 0, 0.2461, 0], ["Pd", "8i", 0, 0, 0.1672], ["Si", "8i", 0, 0, 0.3345], ["Si", "16n", 0.2484, 0, 0.4171]], "relaxed_in": "r²SCAN", "before_relaxation": {"source": "a calculated one from the Open Quantum Materials Database", "space_group": "Fmmm", "cell": {"a": 8.223, "b": 8.53, "c": 14.258}, "sites": [["Ca", "8f", 0.25, 0.25, 0.25], ["Ca", "8h", 0, 0.2467, 0], ["Pd", "8i", 0, 0, 0.1672], ["Si", "8i", 0, 0, 0.3348], ["Si", "16n", 0.2481, 0, 0.4173]]}}, "values": {"formation_energy_eV_per_atom": -0.719, "energy_above_hull_meV_per_atom": 13, "cohesive_energy_eV_per_atom": 4.43, "band_gap_eV": 0.0, "states_at_fermi_level_per_eV_per_atom": 0.34, "unenhanced_sommerfeld_coefficient_mJ_per_K2_per_mol_of_atoms": 0.79, "density_g_per_cm3": 3.61, "volume_Å3_per_atom": 20.77, "magnetic_order": "none", "dimensions_of_bonding": 3, "is_polar": false, "nearest_neighbours_Å": {"Si–Si": 2.35, "Pd–Si": 2.37, "Ca–Pd": 3.18}, "neighbours": {"Ca1": "4 Pd at 3.19 Å and 8 Si at 3.20 Å", "Ca2": "2 Pd at 3.18 Å and 10 Si (4 at 3.18 and 6 at 3.20 Å)", "Pd": "3 Si (1 at 2.37 and 2 at 2.38 Å) and 6 Ca (2 at 3.18 and 4 at 3.19 Å)", "Si1": "2 Si at 2.35 Å, 1 Pd at 2.37 Å and 6 Ca at 3.20 Å", "Si2": "2 Si at 2.35 Å, 1 Pd at 2.38 Å and 6 Ca (2 at 3.18 and 4 at 3.20 Å)"}, "lowest_mixture_of_other_formulas": [{"formula": "Ca3Si4", "space_group": "P6_3/m", "share_of_atoms": 0.583, "formation_energy_eV_per_atom": -0.534, "structure_is_from": "the Materials Project"}, {"formula": "CaPd2Si2", "space_group": "I4/mmm", "share_of_atoms": 0.417, "formation_energy_eV_per_atom": -0.815, "structure_is_from": "the Materials Project"}], "energy_above_that_mixture_meV_per_atom": -69}, "notes_on_the_results": {"notes": ["The crystal lies 13 meV per atom above another structure of this formula, one built by analogy with a form of Ca₂PdGe₃, in space group P6/mmm. That structure has a formation energy of −0.733 eV per atom and 20.5 Å³ per atom, and is listed with 12 atoms in its primitive cell. On its own mesh of k-points, that structure's gap is zero in r²SCAN.", "The relaxed crystal is itself among the listed phases, one from OQMD.", "No moments survive from a start with parallel spins."]}, "run_times": {"relaxation_and_ground_state": ["The learned potential PET-MAD, first guess at the structure, which DFT may not use (12 atoms): 14 s on 4 vCPUs (AMD EPYC).", "r²SCAN single point, 3 runs (12 atoms): from 15 s (36 k-points, spin-polarised) to 23 s (147 k-points, spin-polarised, light settings) on 4 vCPUs (AMD EPYC), summing to 53 s.", "r²SCAN single point (12 atoms, 360 k-points): 10 s on 16 vCPUs (AMD EPYC).", "r²SCAN relaxation (12 atoms, 189 k-points, 5 steps): 14 s on 16 vCPUs (AMD EPYC).", "r²SCAN single point with band energies (12 atoms, 192 k-points, bands at 160 k-points): 14 s on 16 vCPUs (AMD EPYC).", "Together these used 15 vCPU-minutes."]}}